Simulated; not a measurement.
{"series": "A free film of monoclinic (P2₁/c) ZrO2 with (001) faces, 6 layers of cations thick, in a 2×1 cell, at its crystal's own lattice, bare, doped with 1 × (a dopant's neutral group) in the cell", "what_changes": "the dopant", "about": "These values are gathered from the members' own records, and the series may have further members that aren't given here. A pair of members is compared in the methods that have both. The methods disagree on it if two put it in opposite orders, each by more than any stated margin, and it's otherwise too close to tell if one is within that margin. Signs are counted likewise. A percentage is null where the mean size is within the margin. Agreement between methods doesn't show that they're right.", "quantities": [{"quantity": "the segregation energy from the middle to the top layer, in eV for each atom of the first-named dopant", "methods_and_checks": ["Single points, in VASP unless another code is named, on r²SCAN+rVV10 structures that the learned potential PET-MAD searched, at 0 K with static nuclei. One-shot HSE06 is HSE06's energy and levels on r²SCAN+rVV10's orbitals, without self-consistency. Each member is in the lowest form that was found to keep its phase and its dopants' depth, and their sites in those needn't be alike. r²SCAN+rVV10's segregation energies, against 4 estimated from annealed surfaces (Y in ZrO2 and Al2O3, Ca in MgO and Mg in Al2O3): 143% off on average (our mark is 50%), and 3 are too large in size; 4 of 4 have the right sign. This missed our marks. Their trends across dopants, and the solution energies, are unchecked. A search with twice the effort, from another seed, found a lower form, by over 0.05 eV a cell, in 3 of 35 of the dopants' depths that keep their phase."], "members": [{"member": "1 N for O and 1 F for O", "note": "Its record lists doubts.", "r²SCAN+rVV10": -0.805, "r²SCAN": -0.791, "PBEsol": -0.785, "LDA": -0.778, "one-shot HSE06": -0.84}, {"member": "2 N for O and 1 O vacancy", "note": "Its record lists doubts. With the dopants in the second layer, the O vacancy has ended at or partly at the top face, so the values there include its own segregation.", "r²SCAN+rVV10": -0.575, "r²SCAN": -0.521, "PBEsol": -0.534, "LDA": -0.657, "one-shot HSE06": -0.484}, {"member": "1 Ba for Zr and 1 O vacancy", "note": "Its record lists doubts. With the dopants in the second layer, the O vacancy has ended at or partly at the top face, so the values there include its own segregation.", "r²SCAN+rVV10": -2.906, "r²SCAN": -2.908, "PBEsol": -2.648, "LDA": -2.784, "one-shot HSE06": -2.901}, {"member": "1 Be for Zr and 1 O vacancy", "note": "Its record lists doubts.", "r²SCAN+rVV10": -1.868, "r²SCAN": -1.786, "PBEsol": -1.695, "LDA": -1.841, "one-shot HSE06": -1.785}, {"member": "1 Ca for Zr and 1 O vacancy", "note": "Its record lists doubts. With the dopants in the second layer, the O vacancy has ended at or partly at the top face, so the values there include its own segregation.", "r²SCAN+rVV10": -1.722, "r²SCAN": -1.669, "PBEsol": -1.613, "LDA": -1.792, "one-shot HSE06": -1.659}, {"member": "1 Mg for Zr and 1 O vacancy", "note": "Its record lists doubts.", "r²SCAN+rVV10": -1.428, "r²SCAN": -1.373, "PBEsol": -1.253, "LDA": -1.397}, {"member": "1 Sr for Zr and 1 O vacancy", "note": "Its record lists doubts.", "r²SCAN+rVV10": -2.098, "r²SCAN": -2.057, "PBEsol": -1.942, "LDA": -2.107, "one-shot HSE06": -2.055}, {"member": "1 Zn for Zr and 1 O vacancy", "note": "Its record lists doubts.", "r²SCAN+rVV10": -1.738, "r²SCAN": -1.711, "PBEsol": -1.63, "LDA": -1.769, "one-shot HSE06": -1.733}, {"member": "1 Al for Zr and 1 F for O", "note": "Its record lists doubts.", "r²SCAN+rVV10": -1.777, "r²SCAN": -1.749, "PBEsol": -1.602, "LDA": -1.709, "one-shot HSE06": -1.825}, {"member": "1 Al for Zr and 1 interstitial H", "note": "Its record lists doubts.", "r²SCAN+rVV10": -1.917, "r²SCAN": -1.926, "PBEsol": -1.695, "one-shot HSE06": -2.056}, {"member": "1 La for Zr and 1 F for O", "note": "Its record lists doubts.", "r²SCAN+rVV10": -1.84, "r²SCAN": -1.881, "PBEsol": -1.661, "LDA": -1.59, "one-shot HSE06": -1.905}, {"member": "1 La for Zr and 1 interstitial H", "note": "Its record lists doubts.", "r²SCAN+rVV10": -2.298, "r²SCAN": -2.331, "PBEsol": -2.03, "LDA": -2.024, "one-shot HSE06": -2.321}, {"member": "1 Y for Zr and 1 interstitial H", "note": "Its record lists doubts.", "r²SCAN": -1.411, "PBEsol": -1.301, "LDA": -1.258, "one-shot HSE06": -1.514}, {"member": "2 Al for Zr and 1 O vacancy", "note": "Its record lists doubts.", "r²SCAN+rVV10": -0.936, "r²SCAN": -0.819, "PBEsol": -0.792, "LDA": -0.917, "one-shot HSE06": -0.667}, {"member": "2 Dy for Zr and 1 O vacancy", "note": "The film leaves its phase with the dopants in the middle, so no value here counts from that. The undoped film may have such a lower form too, whether or not its own record has found one, so this doesn't show that the dopants cause it."}, {"member": "2 Ga for Zr and 1 O vacancy", "note": "Its record lists doubts.", "r²SCAN+rVV10": -0.954, "r²SCAN": -0.929, "PBEsol": -0.872, "LDA": -0.943, "one-shot HSE06": -0.921}, {"member": "2 Gd for Zr and 1 O vacancy", "note": "The film leaves its phase with the dopants in the middle, so no value here counts from that. The undoped film may have such a lower form too, whether or not its own record has found one, so this doesn't show that the dopants cause it."}, {"member": "2 In for Zr and 1 O vacancy", "note": "Its record lists doubts.", "r²SCAN+rVV10": -0.783, "r²SCAN": -0.782, "PBEsol": -0.752, "LDA": -0.796}, {"member": "2 La for Zr and 1 O vacancy", "note": "Its record lists doubts.", "r²SCAN+rVV10": -1.047, "r²SCAN": -1.036, "PBEsol": -0.989, "LDA": -1.097, "one-shot HSE06": -1.032}, {"member": "2 Lu for Zr and 1 O vacancy", "note": "Its record lists doubts. With the dopants in the second layer, the O vacancy has ended at or partly at the top face, so the values there include its own segregation.", "r²SCAN+rVV10": -0.407, "r²SCAN": -0.384, "PBEsol": -0.369, "LDA": -0.462, "one-shot HSE06": -0.375}, {"member": "2 Nd for Zr and 1 O vacancy", "note": "Its record lists doubts. With the dopants in the middle, the bonds of a face's layer change by 0.32 Å, though the film passes our mark, so the values that count from it include that rearrangement.", "r²SCAN+rVV10": -0.664, "r²SCAN": -0.665, "LDA": -0.709, "one-shot HSE06": -0.697}, {"member": "2 Sc for Zr and 1 O vacancy", "note": "Its record lists doubts. With the dopants in the second layer, the O vacancy has ended at or partly at the top face, so the values there include its own segregation. With the dopants in the middle, the bonds of a face's layer change by 0.45 Å, though the film passes our mark, so the values that count from it include that rearrangement.", "r²SCAN+rVV10": -0.718, "r²SCAN": -0.669, "PBEsol": -0.644, "LDA": -0.758, "one-shot HSE06": -0.647}, {"member": "2 Sm for Zr and 1 O vacancy", "note": "Its record lists doubts. With the dopants in the middle, the bonds of a face's layer change by 0.32 Å, though the film passes our mark, so the values that count from it include that rearrangement.", "r²SCAN+rVV10": -0.516, "r²SCAN": -0.5, "PBEsol": -0.527, "LDA": -0.639, "one-shot HSE06": -0.545}, {"member": "2 Y for Zr and 1 O vacancy", "note": "Its record lists doubts.", "r²SCAN+rVV10": -0.553, "r²SCAN": -0.518, "PBEsol": -0.496, "LDA": -0.589, "one-shot HSE06": -0.488}, {"member": "1 Ce for Zr", "note": "Its record lists doubts.", "r²SCAN+rVV10": -0.792, "r²SCAN": -0.85, "PBEsol": -0.789, "LDA": -0.759, "one-shot HSE06": -0.888}, {"member": "1 Ge for Zr", "note": "Its record lists doubts.", "r²SCAN+rVV10": -1.103, "r²SCAN": -1.122, "PBEsol": -1.109, "LDA": -1.194, "one-shot HSE06": -1.322}, {"member": "1 Hf for Zr", "note": "Its record lists doubts.", "r²SCAN+rVV10": 0.07, "r²SCAN": 0.058, "PBEsol": 0.066, "LDA": 0.066, "one-shot HSE06": 0.043}, {"member": "1 Si for Zr", "note": "Its record lists doubts.", "r²SCAN+rVV10": -1.845, "r²SCAN": -1.931, "PBEsol": -1.958, "LDA": -2.038, "one-shot HSE06": -2.196}, {"member": "1 Sn for Zr", "note": "Its record lists doubts.", "r²SCAN+rVV10": -0.137, "r²SCAN": -0.132, "PBEsol": -0.152, "LDA": -0.162, "one-shot HSE06": -0.118}, {"member": "1 Ti for Zr", "note": "Its record lists doubts.", "r²SCAN+rVV10": -0.855, "r²SCAN": -0.844, "PBEsol": -0.839, "LDA": -0.898, "one-shot HSE06": -0.887}, {"member": "1 Nb for Zr and 1 N for O", "note": "Its record lists doubts.", "r²SCAN+rVV10": -0.724, "r²SCAN": -0.728, "PBEsol": -0.684, "LDA": -0.695, "one-shot HSE06": -0.762}, {"member": "1 Ta for Zr and 1 N for O", "note": "Its record lists doubts.", "r²SCAN+rVV10": -0.657, "r²SCAN": -0.67, "PBEsol": -0.616, "LDA": -0.629, "one-shot HSE06": -0.697}]}, {"quantity": "the segregation energy from the middle to the second layer, in eV for each atom of the first-named dopant", "methods_and_checks": ["Single points, in VASP unless another code is named, on r²SCAN+rVV10 structures that the learned potential PET-MAD searched, at 0 K with static nuclei. One-shot HSE06 is HSE06's energy and levels on r²SCAN+rVV10's orbitals, without self-consistency. Each member is in the lowest form that was found to keep its phase and its dopants' depth, and their sites in those needn't be alike. r²SCAN+rVV10's segregation energies, against 4 estimated from annealed surfaces (Y in ZrO2 and Al2O3, Ca in MgO and Mg in Al2O3): 143% off on average (our mark is 50%), and 3 are too large in size; 4 of 4 have the right sign. This missed our marks. Their trends across dopants, and the solution energies, are unchecked. A search with twice the effort, from another seed, found a lower form, by over 0.05 eV a cell, in 3 of 35 of the dopants' depths that keep their phase."], "members": [{"member": "1 N for O and 1 F for O", "note": "Its record lists doubts.", "r²SCAN+rVV10": -0.052, "r²SCAN": -0.059, "PBEsol": -0.056, "LDA": -0.037, "one-shot HSE06": -0.081}, {"member": "2 N for O and 1 O vacancy", "note": "Its record lists doubts. With the dopants in the second layer, the O vacancy has ended at or partly at the top face, so the values there include its own segregation.", "r²SCAN+rVV10": -0.306, "r²SCAN": -0.282, "PBEsol": -0.211, "LDA": -0.248, "one-shot HSE06": -0.263}, {"member": "1 Ba for Zr and 1 O vacancy", "note": "Its record lists doubts. With the dopants in the second layer, the O vacancy has ended at or partly at the top face, so the values there include its own segregation.", "r²SCAN+rVV10": -0.809, "r²SCAN": -0.866, "PBEsol": -0.735, "LDA": -0.607, "one-shot HSE06": -0.911}, {"member": "1 Be for Zr and 1 O vacancy", "note": "Its record lists doubts.", "r²SCAN+rVV10": -0.673, "r²SCAN": -0.668, "PBEsol": -0.674, "LDA": -0.616, "one-shot HSE06": -0.723}, {"member": "1 Ca for Zr and 1 O vacancy", "note": "Its record lists doubts. With the dopants in the second layer, the O vacancy has ended at or partly at the top face, so the values there include its own segregation.", "r²SCAN+rVV10": -0.685, "r²SCAN": -0.762, "PBEsol": -0.658, "LDA": -0.579, "one-shot HSE06": -0.922}, {"member": "1 Mg for Zr and 1 O vacancy", "note": "Its record lists doubts.", "r²SCAN+rVV10": -0.516, "r²SCAN": -0.544, "PBEsol": -0.486, "LDA": -0.469, "one-shot HSE06": -0.633}, {"member": "1 Sr for Zr and 1 O vacancy", "note": "Its record lists doubts.", "r²SCAN+rVV10": -0.657, "r²SCAN": -0.76, "PBEsol": -0.626, "LDA": -0.487, "one-shot HSE06": -0.92}, {"member": "1 Zn for Zr and 1 O vacancy", "note": "Its record lists doubts.", "r²SCAN+rVV10": -0.558, "r²SCAN": -0.597, "PBEsol": -0.561, "LDA": -0.548, "one-shot HSE06": -0.681}, {"member": "1 Al for Zr and 1 F for O", "note": "Its record lists doubts.", "r²SCAN+rVV10": -0.615, "r²SCAN": -0.609, "PBEsol": -0.52, "LDA": -0.517, "one-shot HSE06": -0.606}, {"member": "1 Al for Zr and 1 interstitial H", "note": "Its record lists doubts.", "r²SCAN+rVV10": -0.831, "r²SCAN": -0.835, "PBEsol": -0.734, "LDA": -0.74, "one-shot HSE06": -0.852}, {"member": "1 La for Zr and 1 F for O", "note": "Its record lists doubts.", "r²SCAN+rVV10": -0.37, "r²SCAN": -0.409, "PBEsol": -0.399, "LDA": -0.36, "one-shot HSE06": -0.457}, {"member": "1 La for Zr and 1 interstitial H", "note": "Its record lists doubts.", "r²SCAN+rVV10": -0.919, "r²SCAN": -0.929, "PBEsol": -0.879, "LDA": -0.881, "one-shot HSE06": -0.957}, {"member": "1 Y for Zr and 1 interstitial H", "note": "Its record lists doubts.", "r²SCAN+rVV10": -0.661, "r²SCAN": -0.685, "PBEsol": -0.664, "LDA": -0.642, "one-shot HSE06": -0.736}, {"member": "2 Al for Zr and 1 O vacancy", "note": "Its record lists doubts.", "r²SCAN+rVV10": -0.414, "r²SCAN": -0.385, "PBEsol": -0.389, "LDA": -0.399, "one-shot HSE06": -0.324}, {"member": "2 Dy for Zr and 1 O vacancy", "note": "The film leaves its phase with the dopants in the middle, so no value here counts from that. The undoped film may have such a lower form too, whether or not its own record has found one, so this doesn't show that the dopants cause it."}, {"member": "2 Ga for Zr and 1 O vacancy", "note": "Its record lists doubts.", "r²SCAN+rVV10": -0.263, "r²SCAN": -0.305, "PBEsol": -0.262, "LDA": -0.229, "one-shot HSE06": -0.36}, {"member": "2 Gd for Zr and 1 O vacancy", "note": "The film leaves its phase with the dopants in the middle, so no value here counts from that. The undoped film may have such a lower form too, whether or not its own record has found one, so this doesn't show that the dopants cause it."}, {"member": "2 In for Zr and 1 O vacancy", "note": "Its record lists doubts.", "r²SCAN+rVV10": -0.28, "r²SCAN": -0.325, "PBEsol": -0.238, "LDA": -0.144, "one-shot HSE06": -0.39}, {"member": "2 La for Zr and 1 O vacancy", "note": "Its record lists doubts.", "r²SCAN+rVV10": -0.572, "r²SCAN": -0.595, "PBEsol": -0.614, "LDA": -0.618, "one-shot HSE06": -0.663}, {"member": "2 Lu for Zr and 1 O vacancy", "note": "Its record lists doubts. With the dopants in the second layer, the O vacancy has ended at or partly at the top face, so the values there include its own segregation.", "r²SCAN+rVV10": -0.413, "r²SCAN": -0.442, "PBEsol": -0.383, "LDA": -0.372, "one-shot HSE06": -0.506}, {"member": "2 Nd for Zr and 1 O vacancy", "note": "Its record lists doubts. With the dopants in the middle, the bonds of a face's layer change by 0.32 Å, though the film passes our mark, so the values that count from it include that rearrangement.", "r²SCAN+rVV10": -0.514, "r²SCAN": -0.557, "PBEsol": -0.558, "LDA": -0.522}, {"member": "2 Sc for Zr and 1 O vacancy", "note": "Its record lists doubts. With the dopants in the second layer, the O vacancy has ended at or partly at the top face, so the values there include its own segregation. With the dopants in the middle, the bonds of a face's layer change by 0.45 Å, though the film passes our mark, so the values that count from it include that rearrangement.", "r²SCAN+rVV10": -0.318, "r²SCAN": -0.296, "PBEsol": -0.264, "LDA": -0.316, "one-shot HSE06": -0.327}, {"member": "2 Sm for Zr and 1 O vacancy", "note": "Its record lists doubts. With the dopants in the middle, the bonds of a face's layer change by 0.32 Å, though the film passes our mark, so the values that count from it include that rearrangement.", "r²SCAN+rVV10": -0.487, "r²SCAN": -0.535, "PBEsol": -0.543, "LDA": -0.501, "one-shot HSE06": -0.634}, {"member": "2 Y for Zr and 1 O vacancy", "note": "Its record lists doubts.", "r²SCAN+rVV10": -0.524, "r²SCAN": -0.565, "PBEsol": -0.514, "LDA": -0.443, "one-shot HSE06": -0.622}, {"member": "1 Ce for Zr", "note": "Its record lists doubts.", "r²SCAN+rVV10": -0.309, "r²SCAN": -0.336, "PBEsol": -0.344, "LDA": -0.341, "one-shot HSE06": -0.365}, {"member": "1 Ge for Zr", "note": "Its record lists doubts.", "r²SCAN+rVV10": -0.259, "r²SCAN": -0.276, "PBEsol": -0.236, "one-shot HSE06": -0.312}, {"member": "1 Hf for Zr", "note": "Its record lists doubts.", "r²SCAN+rVV10": -0.026, "r²SCAN": -0.025, "PBEsol": -0.021, "LDA": -0.029, "one-shot HSE06": -0.023}, {"member": "1 Si for Zr", "note": "Its record lists doubts.", "r²SCAN+rVV10": -0.403, "r²SCAN": -0.473, "PBEsol": -0.445, "LDA": -0.384, "one-shot HSE06": -0.572}, {"member": "1 Sn for Zr", "note": "Its record lists doubts.", "r²SCAN+rVV10": -0.029, "r²SCAN": -0.048, "PBEsol": -0.001, "LDA": 0.023, "one-shot HSE06": -0.084}, {"member": "1 Ti for Zr", "note": "Its record lists doubts.", "PBEsol": -0.177, "LDA": -0.167}, {"member": "1 Nb for Zr and 1 N for O", "note": "Its record lists doubts.", "r²SCAN+rVV10": -0.161, "r²SCAN": -0.192, "PBEsol": -0.079, "LDA": -0.032}, {"member": "1 Ta for Zr and 1 N for O", "note": "Its record lists doubts.", "r²SCAN+rVV10": -0.19, "r²SCAN": -0.226, "PBEsol": -0.088, "LDA": -0.031, "one-shot HSE06": -0.254}]}, {"quantity": "the segregation energy from the second to the top layer, in eV for each atom of the first-named dopant", "methods_and_checks": ["Single points, in VASP unless another code is named, on r²SCAN+rVV10 structures that the learned potential PET-MAD searched, at 0 K with static nuclei. One-shot HSE06 is HSE06's energy and levels on r²SCAN+rVV10's orbitals, without self-consistency. Each member is in the lowest form that was found to keep its phase and its dopants' depth, and their sites in those needn't be alike. r²SCAN+rVV10's segregation energies, against 4 estimated from annealed surfaces (Y in ZrO2 and Al2O3, Ca in MgO and Mg in Al2O3): 143% off on average (our mark is 50%), and 3 are too large in size; 4 of 4 have the right sign. This missed our marks. Their trends across dopants, and the solution energies, are unchecked. A search with twice the effort, from another seed, found a lower form, by over 0.05 eV a cell, in 3 of 35 of the dopants' depths that keep their phase."], "members": [{"member": "1 N for O and 1 F for O", "note": "Its record lists doubts.", "r²SCAN+rVV10": -0.753, "r²SCAN": -0.732, "PBEsol": -0.729, "LDA": -0.741, "one-shot HSE06": -0.758}, {"member": "2 N for O and 1 O vacancy", "note": "Its record lists doubts. With the dopants in the second layer, the O vacancy has ended at or partly at the top face, so the values there include its own segregation.", "r²SCAN": -0.239, "PBEsol": -0.324, "LDA": -0.408, "one-shot HSE06": -0.221}, {"member": "1 Ba for Zr and 1 O vacancy", "note": "Its record lists doubts. With the dopants in the second layer, the O vacancy has ended at or partly at the top face, so the values there include its own segregation.", "r²SCAN+rVV10": -2.097, "r²SCAN": -2.042, "PBEsol": -1.913, "LDA": -2.177}, {"member": "1 Be for Zr and 1 O vacancy", "note": "Its record lists doubts.", "r²SCAN+rVV10": -1.195, "r²SCAN": -1.118, "PBEsol": -1.021, "LDA": -1.225, "one-shot HSE06": -1.063}, {"member": "1 Ca for Zr and 1 O vacancy", "note": "Its record lists doubts. With the dopants in the second layer, the O vacancy has ended at or partly at the top face, so the values there include its own segregation.", "r²SCAN+rVV10": -1.038, "r²SCAN": -0.907, "PBEsol": -0.955, "LDA": -1.213, "one-shot HSE06": -0.737}, {"member": "1 Mg for Zr and 1 O vacancy", "note": "Its record lists doubts.", "r²SCAN+rVV10": -0.912, "r²SCAN": -0.829, "PBEsol": -0.767, "LDA": -0.928, "one-shot HSE06": -0.737}, {"member": "1 Sr for Zr and 1 O vacancy", "note": "Its record lists doubts.", "r²SCAN+rVV10": -1.441, "r²SCAN": -1.297, "PBEsol": -1.316, "LDA": -1.62, "one-shot HSE06": -1.135}, {"member": "1 Zn for Zr and 1 O vacancy", "note": "Its record lists doubts.", "r²SCAN": -1.114, "PBEsol": -1.069, "LDA": -1.221, "one-shot HSE06": -1.052}, {"member": "1 Al for Zr and 1 F for O", "note": "Its record lists doubts.", "r²SCAN+rVV10": -1.161, "PBEsol": -1.082, "LDA": -1.192, "one-shot HSE06": -1.219}, {"member": "1 Al for Zr and 1 interstitial H", "note": "Its record lists doubts.", "r²SCAN+rVV10": -1.086, "r²SCAN": -1.091, "PBEsol": -0.961, "one-shot HSE06": -1.205}, {"member": "1 La for Zr and 1 F for O", "note": "Its record lists doubts.", "r²SCAN+rVV10": -1.47, "r²SCAN": -1.472, "PBEsol": -1.261, "one-shot HSE06": -1.448}, {"member": "1 La for Zr and 1 interstitial H", "note": "Its record lists doubts.", "r²SCAN+rVV10": -1.379, "r²SCAN": -1.402, "PBEsol": -1.151, "LDA": -1.142, "one-shot HSE06": -1.364}, {"member": "1 Y for Zr and 1 interstitial H", "note": "Its record lists doubts.", "r²SCAN+rVV10": -0.709, "r²SCAN": -0.726, "PBEsol": -0.638, "LDA": -0.615, "one-shot HSE06": -0.778}, {"member": "2 Al for Zr and 1 O vacancy", "note": "Its record lists doubts.", "r²SCAN+rVV10": -0.522, "r²SCAN": -0.434, "PBEsol": -0.403, "LDA": -0.518, "one-shot HSE06": -0.343}, {"member": "2 Dy for Zr and 1 O vacancy", "note": "The film leaves its phase with the dopants in the middle, so no value here counts from that. The undoped film may have such a lower form too, whether or not its own record has found one, so this doesn't show that the dopants cause it.", "r²SCAN+rVV10": -0.012, "r²SCAN": 0.06, "PBEsol": 0.035, "LDA": -0.132, "one-shot HSE06": 0.127}, {"member": "2 Ga for Zr and 1 O vacancy", "note": "Its record lists doubts.", "r²SCAN+rVV10": -0.691, "r²SCAN": -0.624, "PBEsol": -0.61, "LDA": -0.714, "one-shot HSE06": -0.562}, {"member": "2 Gd for Zr and 1 O vacancy", "note": "The film leaves its phase with the dopants in the middle, so no value here counts from that. The undoped film may have such a lower form too, whether or not its own record has found one, so this doesn't show that the dopants cause it.", "r²SCAN+rVV10": -0.013, "r²SCAN": 0.055, "PBEsol": 0.032, "LDA": -0.128, "one-shot HSE06": 0.116}, {"member": "2 In for Zr and 1 O vacancy", "note": "Its record lists doubts.", "r²SCAN+rVV10": -0.503, "r²SCAN": -0.457, "PBEsol": -0.514, "LDA": -0.652, "one-shot HSE06": -0.43}, {"member": "2 La for Zr and 1 O vacancy", "note": "Its record lists doubts.", "r²SCAN+rVV10": -0.475, "r²SCAN": -0.441, "PBEsol": -0.375, "LDA": -0.479, "one-shot HSE06": -0.369}, {"member": "2 Lu for Zr and 1 O vacancy", "note": "Its record lists doubts. With the dopants in the second layer, the O vacancy has ended at or partly at the top face, so the values there include its own segregation.", "r²SCAN+rVV10": 0.006, "r²SCAN": 0.058, "PBEsol": 0.014, "LDA": -0.09, "one-shot HSE06": 0.131}, {"member": "2 Nd for Zr and 1 O vacancy", "note": "Its record lists doubts. With the dopants in the middle, the bonds of a face's layer change by 0.32 Å, though the film passes our mark, so the values that count from it include that rearrangement.", "r²SCAN+rVV10": -0.15, "r²SCAN": -0.108, "PBEsol": -0.082, "LDA": -0.187, "one-shot HSE06": -0.057}, {"member": "2 Sc for Zr and 1 O vacancy", "note": "Its record lists doubts. With the dopants in the second layer, the O vacancy has ended at or partly at the top face, so the values there include its own segregation. With the dopants in the middle, the bonds of a face's layer change by 0.45 Å, though the film passes our mark, so the values that count from it include that rearrangement.", "r²SCAN+rVV10": -0.4, "r²SCAN": -0.373, "PBEsol": -0.381, "LDA": -0.442, "one-shot HSE06": -0.32}, {"member": "2 Sm for Zr and 1 O vacancy", "note": "Its record lists doubts. With the dopants in the middle, the bonds of a face's layer change by 0.32 Å, though the film passes our mark, so the values that count from it include that rearrangement.", "r²SCAN+rVV10": -0.029, "r²SCAN": 0.035, "PBEsol": 0.016, "LDA": -0.138, "one-shot HSE06": 0.089}, {"member": "2 Y for Zr and 1 O vacancy", "note": "Its record lists doubts.", "r²SCAN+rVV10": -0.029, "r²SCAN": 0.047, "PBEsol": 0.019, "LDA": -0.146, "one-shot HSE06": 0.135}, {"member": "1 Ce for Zr", "note": "Its record lists doubts.", "r²SCAN+rVV10": -0.483, "r²SCAN": -0.514, "PBEsol": -0.445, "LDA": -0.418, "one-shot HSE06": -0.523}, {"member": "1 Ge for Zr", "note": "Its record lists doubts.", "r²SCAN+rVV10": -0.844, "r²SCAN": -0.846, "PBEsol": -0.873, "LDA": -0.974, "one-shot HSE06": -1.009}, {"member": "1 Hf for Zr", "note": "Its record lists doubts.", "r²SCAN+rVV10": 0.096, "r²SCAN": 0.083, "PBEsol": 0.087, "LDA": 0.094, "one-shot HSE06": 0.065}, {"member": "1 Si for Zr", "note": "Its record lists doubts.", "r²SCAN+rVV10": -1.443, "r²SCAN": -1.458, "PBEsol": -1.512, "LDA": -1.655, "one-shot HSE06": -1.625}, {"member": "1 Sn for Zr", "note": "Its record lists doubts.", "r²SCAN+rVV10": -0.108, "r²SCAN": -0.084, "PBEsol": -0.15, "LDA": -0.185, "one-shot HSE06": -0.034}, {"member": "1 Ti for Zr", "note": "Its record lists doubts.", "r²SCAN+rVV10": -0.635, "r²SCAN": -0.614, "PBEsol": -0.662, "LDA": -0.731, "one-shot HSE06": -0.617}, {"member": "1 Nb for Zr and 1 N for O", "note": "Its record lists doubts.", "r²SCAN+rVV10": -0.563, "r²SCAN": -0.536, "PBEsol": -0.605, "LDA": -0.663, "one-shot HSE06": -0.522}, {"member": "1 Ta for Zr and 1 N for O", "note": "Its record lists doubts.", "r²SCAN+rVV10": -0.467, "r²SCAN": -0.444, "PBEsol": -0.527, "LDA": -0.597, "one-shot HSE06": -0.442}]}, {"quantity": "the change in the top's vacuum level over the bottom's, with the dopants in the top layer, in eV", "methods_and_checks": ["Single points, in VASP unless another code is named, on r²SCAN+rVV10 structures that the learned potential PET-MAD searched, at 0 K with static nuclei. One-shot HSE06 is HSE06's energy and levels on r²SCAN+rVV10's orbitals, without self-consistency. Each member is in the lowest form that was found to keep its phase and its dopants' depth, and their sites in those needn't be alike. It hasn't been checked against measurements. A search with twice the effort, from another seed, found a lower form, by over 0.05 eV a cell, in 3 of 35 of the dopants' depths that keep their phase. A doped film often has several nearly tied forms, and which is lowest can change the vacuum's step by 1 eV, or as much as its whole size."], "members": [{"member": "1 N for O and 1 F for O", "note": "Its record lists doubts. "}, {"member": "2 N for O and 1 O vacancy", "note": "Its record lists doubts. With the dopants in the second layer, the O vacancy has ended at or partly at the top face, so the values there include its own segregation. "}, {"member": "1 Ba for Zr and 1 O vacancy", "note": "Its record lists doubts. With the dopants in the second layer, the O vacancy has ended at or partly at the top face, so the values there include its own segregation. "}, {"member": "1 Be for Zr and 1 O vacancy", "note": "Its record lists doubts. "}, {"member": "1 Ca for Zr and 1 O vacancy", "note": "Its record lists doubts. With the dopants in the second layer, the O vacancy has ended at or partly at the top face, so the values there include its own segregation. "}, {"member": "1 Mg for Zr and 1 O vacancy", "note": "Its record lists doubts. "}, {"member": "1 Sr for Zr and 1 O vacancy", "note": "Its record lists doubts. "}, {"member": "1 Zn for Zr and 1 O vacancy", "note": "Its record lists doubts. "}, {"member": "1 Al for Zr and 1 F for O", "note": "Its record lists doubts. ", "r²SCAN+rVV10": 0.02, "r²SCAN": 0.02, "PBEsol": 0.02, "LDA": 0.02}, {"member": "1 Al for Zr and 1 interstitial H", "note": "Its record lists doubts. "}, {"member": "1 La for Zr and 1 F for O", "note": "Its record lists doubts. "}, {"member": "1 La for Zr and 1 interstitial H", "note": "Its record lists doubts. "}, {"member": "1 Y for Zr and 1 interstitial H", "note": "Its record lists doubts. "}, {"member": "2 Al for Zr and 1 O vacancy", "note": "Its record lists doubts. ", "r²SCAN+rVV10": 0.03, "r²SCAN": 0.03, "PBEsol": 0.03, "LDA": 0.03}, {"member": "2 Dy for Zr and 1 O vacancy", "note": "The film leaves its phase with the dopants in the middle, so no value here counts from that. The undoped film may have such a lower form too, whether or not its own record has found one, so this doesn't show that the dopants cause it. "}, {"member": "2 Ga for Zr and 1 O vacancy", "note": "Its record lists doubts. ", "r²SCAN+rVV10": -0.03, "r²SCAN": -0.03, "PBEsol": -0.01, "LDA": -0.01}, {"member": "2 Gd for Zr and 1 O vacancy", "note": "The film leaves its phase with the dopants in the middle, so no value here counts from that. The undoped film may have such a lower form too, whether or not its own record has found one, so this doesn't show that the dopants cause it. "}, {"member": "2 In for Zr and 1 O vacancy", "note": "Its record lists doubts. "}, {"member": "2 La for Zr and 1 O vacancy", "note": "Its record lists doubts. ", "LDA": -2.0}, {"member": "2 Lu for Zr and 1 O vacancy", "note": "Its record lists doubts. With the dopants in the second layer, the O vacancy has ended at or partly at the top face, so the values there include its own segregation. "}, {"member": "2 Nd for Zr and 1 O vacancy", "note": "Its record lists doubts. With the dopants in the middle, the bonds of a face's layer change by 0.32 Å, though the film passes our mark, so the values that count from it include that rearrangement. "}, {"member": "2 Sc for Zr and 1 O vacancy", "note": "Its record lists doubts. With the dopants in the second layer, the O vacancy has ended at or partly at the top face, so the values there include its own segregation. With the dopants in the middle, the bonds of a face's layer change by 0.45 Å, though the film passes our mark, so the values that count from it include that rearrangement. "}, {"member": "2 Sm for Zr and 1 O vacancy", "note": "Its record lists doubts. With the dopants in the middle, the bonds of a face's layer change by 0.32 Å, though the film passes our mark, so the values that count from it include that rearrangement. "}, {"member": "2 Y for Zr and 1 O vacancy", "note": "Its record lists doubts. "}, {"member": "1 Ce for Zr", "note": "Its record lists doubts. ", "LDA": -0.5}, {"member": "1 Ge for Zr", "note": "Its record lists doubts. ", "PBEsol": -0.2}, {"member": "1 Hf for Zr", "note": "Its record lists doubts. ", "r²SCAN+rVV10": 0.04, "r²SCAN": 0.04, "PBEsol": 0.04, "LDA": 0.04}, {"member": "1 Si for Zr", "note": "Its record lists doubts. "}, {"member": "1 Sn for Zr", "note": "Its record lists doubts. "}, {"member": "1 Ti for Zr", "note": "Its record lists doubts. ", "r²SCAN+rVV10": -0.09, "r²SCAN": -0.09, "PBEsol": -0.09, "LDA": -0.09}, {"member": "1 Nb for Zr and 1 N for O", "note": "Its record lists doubts. "}, {"member": "1 Ta for Zr and 1 N for O", "note": "Its record lists doubts. "}]}, {"quantity": "the solution energy in the middle, against the dopants' and the host's own compounds, in eV for each atom of the first-named dopant", "methods_and_checks": ["Single points, in VASP unless another code is named, on r²SCAN+rVV10 structures that the learned potential PET-MAD searched, at 0 K with static nuclei. One-shot HSE06 is HSE06's energy and levels on r²SCAN+rVV10's orbitals, without self-consistency. Each member is in the lowest form that was found to keep its phase and its dopants' depth, and their sites in those needn't be alike. r²SCAN+rVV10's segregation energies, against 4 estimated from annealed surfaces (Y in ZrO2 and Al2O3, Ca in MgO and Mg in Al2O3): 143% off on average (our mark is 50%), and 3 are too large in size; 4 of 4 have the right sign. This missed our marks. Their trends across dopants, and the solution energies, are unchecked. A search with twice the effort, from another seed, found a lower form, by over 0.05 eV a cell, in 3 of 35 of the dopants' depths that keep their phase."], "members": [{"member": "1 Ba for Zr and 1 O vacancy", "note": "Its record lists doubts. With the dopants in the second layer, the O vacancy has ended at or partly at the top face, so the values there include its own segregation.", "r²SCAN+rVV10": 1.362, "r²SCAN": 1.456, "PBEsol": 1.185, "LDA": 1.009, "one-shot HSE06": 1.5}, {"member": "1 Be for Zr and 1 O vacancy", "note": "Its record lists doubts.", "r²SCAN+rVV10": 2.505, "r²SCAN": 2.419, "PBEsol": 2.359, "LDA": 2.505, "one-shot HSE06": 2.441}, {"member": "1 Ca for Zr and 1 O vacancy", "note": "Its record lists doubts. With the dopants in the second layer, the O vacancy has ended at or partly at the top face, so the values there include its own segregation.", "r²SCAN+rVV10": 1.074, "r²SCAN": 1.091, "PBEsol": 0.985, "LDA": 0.951}, {"member": "1 Mg for Zr and 1 O vacancy", "note": "Its record lists doubts.", "r²SCAN+rVV10": 1.516, "r²SCAN": 1.466, "PBEsol": 1.357, "LDA": 1.451, "one-shot HSE06": 1.464}, {"member": "1 Sr for Zr and 1 O vacancy", "note": "Its record lists doubts.", "r²SCAN+rVV10": 1.006, "r²SCAN": 1.055, "PBEsol": 0.902, "LDA": 0.792, "one-shot HSE06": 1.102}, {"member": "1 Zn for Zr and 1 O vacancy", "note": "Its record lists doubts.", "r²SCAN+rVV10": 1.607, "r²SCAN": 1.608, "PBEsol": 1.537, "LDA": 1.588, "one-shot HSE06": 1.637}, {"member": "2 Al for Zr and 1 O vacancy", "note": "Its record lists doubts.", "r²SCAN+rVV10": 1.216, "r²SCAN": 1.087, "PBEsol": 1.115, "LDA": 1.294, "one-shot HSE06": 0.966}, {"member": "2 Dy for Zr and 1 O vacancy", "note": "The film leaves its phase with the dopants in the middle, so no value here counts from that. The undoped film may have such a lower form too, whether or not its own record has found one, so this doesn't show that the dopants cause it."}, {"member": "2 Ga for Zr and 1 O vacancy", "note": "Its record lists doubts.", "r²SCAN+rVV10": 0.955, "r²SCAN": 0.929, "PBEsol": 0.884, "LDA": 0.961, "one-shot HSE06": 0.935}, {"member": "2 Gd for Zr and 1 O vacancy", "note": "The film leaves its phase with the dopants in the middle, so no value here counts from that. The undoped film may have such a lower form too, whether or not its own record has found one, so this doesn't show that the dopants cause it."}, {"member": "2 In for Zr and 1 O vacancy", "note": "Its record lists doubts.", "r²SCAN+rVV10": 0.91, "r²SCAN": 0.933, "PBEsol": 0.894, "LDA": 0.865, "one-shot HSE06": 0.949}, {"member": "2 La for Zr and 1 O vacancy", "note": "Its record lists doubts.", "r²SCAN+rVV10": 0.362, "r²SCAN": 0.391, "PBEsol": 0.352, "LDA": 0.301, "one-shot HSE06": 0.38}, {"member": "2 Lu for Zr and 1 O vacancy", "note": "Its record lists doubts. With the dopants in the second layer, the O vacancy has ended at or partly at the top face, so the values there include its own segregation.", "r²SCAN+rVV10": 0.521, "r²SCAN": 0.558, "PBEsol": 0.475, "LDA": 0.421, "one-shot HSE06": 0.572}, {"member": "2 Nd for Zr and 1 O vacancy", "note": "Its record lists doubts. With the dopants in the middle, the bonds of a face's layer change by 0.32 Å, though the film passes our mark, so the values that count from it include that rearrangement.", "r²SCAN+rVV10": 0.287, "r²SCAN": 0.326, "PBEsol": 0.294, "LDA": 0.224, "one-shot HSE06": 0.349}, {"member": "2 Sc for Zr and 1 O vacancy", "note": "Its record lists doubts. With the dopants in the second layer, the O vacancy has ended at or partly at the top face, so the values there include its own segregation. With the dopants in the middle, the bonds of a face's layer change by 0.45 Å, though the film passes our mark, so the values that count from it include that rearrangement.", "r²SCAN+rVV10": 0.679, "r²SCAN": 0.655, "PBEsol": 0.607, "LDA": 0.658, "one-shot HSE06": 0.665}, {"member": "2 Sm for Zr and 1 O vacancy", "note": "Its record lists doubts. With the dopants in the middle, the bonds of a face's layer change by 0.32 Å, though the film passes our mark, so the values that count from it include that rearrangement.", "r²SCAN+rVV10": 0.276, "r²SCAN": 0.352, "PBEsol": 0.325, "one-shot HSE06": 0.435}, {"member": "2 Y for Zr and 1 O vacancy", "note": "Its record lists doubts.", "r²SCAN+rVV10": 0.47, "r²SCAN": 0.516, "PBEsol": 0.43, "LDA": 0.342, "one-shot HSE06": 0.534}, {"member": "1 Ce for Zr", "note": "Its record lists doubts.", "r²SCAN+rVV10": 0.487, "r²SCAN": 0.539, "PBEsol": 0.534, "LDA": 0.482, "one-shot HSE06": 0.522}, {"member": "1 Ge for Zr", "note": "Its record lists doubts.", "r²SCAN+rVV10": 0.632, "r²SCAN": 0.584, "LDA": 0.699, "one-shot HSE06": 0.613}, {"member": "1 Hf for Zr", "note": "Its record lists doubts.", "r²SCAN+rVV10": 0.024, "r²SCAN": 0.018, "PBEsol": 0.02, "LDA": 0.036, "one-shot HSE06": 0.02}, {"member": "1 Si for Zr", "note": "Its record lists doubts.", "r²SCAN+rVV10": 1.081, "r²SCAN": 1.26, "PBEsol": 1.256, "LDA": 1.178, "one-shot HSE06": 1.557}, {"member": "1 Sn for Zr", "note": "Its record lists doubts.", "r²SCAN+rVV10": 0.35, "r²SCAN": 0.362, "PBEsol": 0.327, "LDA": 0.341, "one-shot HSE06": 0.399}, {"member": "1 Ti for Zr", "note": "Its record lists doubts.", "r²SCAN+rVV10": 0.272, "r²SCAN": 0.254, "PBEsol": 0.256, "LDA": 0.338, "one-shot HSE06": 0.295}, {"member": "1 Nb for Zr and 1 N for O", "note": "Its record lists doubts.", "r²SCAN+rVV10": 0.544, "r²SCAN": 0.52, "PBEsol": 0.558, "LDA": 0.614, "one-shot HSE06": 0.563}, {"member": "1 Ta for Zr and 1 N for O", "note": "Its record lists doubts.", "r²SCAN+rVV10": 0.558, "r²SCAN": 0.532, "PBEsol": 0.552, "LDA": 0.603, "one-shot HSE06": 0.575}]}, {"quantity": "the solution energy in the top layer, against the dopants' and the host's own compounds, in eV for each atom of the first-named dopant", "methods_and_checks": ["Single points, in VASP unless another code is named, on r²SCAN+rVV10 structures that the learned potential PET-MAD searched, at 0 K with static nuclei. One-shot HSE06 is HSE06's energy and levels on r²SCAN+rVV10's orbitals, without self-consistency. Each member is in the lowest form that was found to keep its phase and its dopants' depth, and their sites in those needn't be alike. r²SCAN+rVV10's segregation energies, against 4 estimated from annealed surfaces (Y in ZrO2 and Al2O3, Ca in MgO and Mg in Al2O3): 143% off on average (our mark is 50%), and 3 are too large in size; 4 of 4 have the right sign. This missed our marks. Their trends across dopants, and the solution energies, are unchecked. A search with twice the effort, from another seed, found a lower form, by over 0.05 eV a cell, in 3 of 35 of the dopants' depths that keep their phase."], "members": [{"member": "1 Ba for Zr and 1 O vacancy", "note": "Its record lists doubts. With the dopants in the second layer, the O vacancy has ended at or partly at the top face, so the values there include its own segregation.", "r²SCAN+rVV10": -1.544, "r²SCAN": -1.452, "PBEsol": -1.463, "LDA": -1.775, "one-shot HSE06": -1.401}, {"member": "1 Be for Zr and 1 O vacancy", "note": "Its record lists doubts.", "r²SCAN+rVV10": 0.637, "r²SCAN": 0.633, "PBEsol": 0.664, "LDA": 0.664, "one-shot HSE06": 0.655}, {"member": "1 Ca for Zr and 1 O vacancy", "note": "Its record lists doubts. With the dopants in the second layer, the O vacancy has ended at or partly at the top face, so the values there include its own segregation.", "r²SCAN+rVV10": -0.648, "r²SCAN": -0.579, "PBEsol": -0.628, "LDA": -0.841, "one-shot HSE06": -0.539}, {"member": "1 Mg for Zr and 1 O vacancy", "note": "Its record lists doubts.", "r²SCAN+rVV10": 0.088, "r²SCAN": 0.093, "PBEsol": 0.104, "LDA": 0.054, "one-shot HSE06": 0.094}, {"member": "1 Sr for Zr and 1 O vacancy", "note": "Its record lists doubts.", "r²SCAN+rVV10": -1.091, "r²SCAN": -1.002, "LDA": -1.315, "one-shot HSE06": -0.953}, {"member": "1 Zn for Zr and 1 O vacancy", "note": "Its record lists doubts.", "r²SCAN+rVV10": -0.131, "r²SCAN": -0.103, "PBEsol": -0.093, "LDA": -0.181, "one-shot HSE06": -0.096}, {"member": "2 Al for Zr and 1 O vacancy", "note": "Its record lists doubts.", "r²SCAN+rVV10": 0.28, "r²SCAN": 0.268, "PBEsol": 0.323, "LDA": 0.377, "one-shot HSE06": 0.299}, {"member": "2 Dy for Zr and 1 O vacancy", "note": "The film leaves its phase with the dopants in the middle, so no value here counts from that. The undoped film may have such a lower form too, whether or not its own record has found one, so this doesn't show that the dopants cause it.", "r²SCAN+rVV10": -0.078, "r²SCAN": -0.003, "PBEsol": -0.063, "one-shot HSE06": 0.033}, {"member": "2 Ga for Zr and 1 O vacancy", "note": "Its record lists doubts.", "r²SCAN+rVV10": 0.0, "r²SCAN": 0.0, "PBEsol": 0.012, "LDA": 0.018, "one-shot HSE06": 0.013}, {"member": "2 Gd for Zr and 1 O vacancy", "note": "The film leaves its phase with the dopants in the middle, so no value here counts from that. The undoped film may have such a lower form too, whether or not its own record has found one, so this doesn't show that the dopants cause it.", "r²SCAN+rVV10": -0.155, "r²SCAN": -0.072, "PBEsol": -0.132, "LDA": -0.323, "one-shot HSE06": -0.037}, {"member": "2 In for Zr and 1 O vacancy", "note": "Its record lists doubts.", "r²SCAN+rVV10": 0.127, "r²SCAN": 0.151, "PBEsol": 0.142, "LDA": 0.069, "one-shot HSE06": 0.129}, {"member": "2 La for Zr and 1 O vacancy", "note": "Its record lists doubts.", "r²SCAN+rVV10": -0.685, "r²SCAN": -0.645, "PBEsol": -0.637, "LDA": -0.797, "one-shot HSE06": -0.652}, {"member": "2 Lu for Zr and 1 O vacancy", "note": "Its record lists doubts. With the dopants in the second layer, the O vacancy has ended at or partly at the top face, so the values there include its own segregation.", "r²SCAN+rVV10": 0.114, "r²SCAN": 0.175, "PBEsol": 0.107, "LDA": -0.042, "one-shot HSE06": 0.197}, {"member": "2 Nd for Zr and 1 O vacancy", "note": "Its record lists doubts. With the dopants in the middle, the bonds of a face's layer change by 0.32 Å, though the film passes our mark, so the values that count from it include that rearrangement.", "r²SCAN+rVV10": -0.377, "r²SCAN": -0.339, "PBEsol": -0.346, "LDA": -0.485, "one-shot HSE06": -0.348}, {"member": "2 Sc for Zr and 1 O vacancy", "note": "Its record lists doubts. With the dopants in the second layer, the O vacancy has ended at or partly at the top face, so the values there include its own segregation. With the dopants in the middle, the bonds of a face's layer change by 0.45 Å, though the film passes our mark, so the values that count from it include that rearrangement.", "r²SCAN+rVV10": -0.039, "r²SCAN": -0.014, "PBEsol": -0.037, "LDA": -0.1, "one-shot HSE06": 0.018}, {"member": "2 Sm for Zr and 1 O vacancy", "note": "Its record lists doubts. With the dopants in the middle, the bonds of a face's layer change by 0.32 Å, though the film passes our mark, so the values that count from it include that rearrangement.", "r²SCAN+rVV10": -0.239, "r²SCAN": -0.148, "PBEsol": -0.201, "LDA": -0.409, "one-shot HSE06": -0.109}, {"member": "2 Y for Zr and 1 O vacancy", "note": "Its record lists doubts.", "r²SCAN+rVV10": -0.083, "r²SCAN": -0.002, "PBEsol": -0.066, "LDA": -0.247, "one-shot HSE06": 0.046}, {"member": "1 Ce for Zr", "note": "Its record lists doubts.", "r²SCAN+rVV10": -0.305, "r²SCAN": -0.311, "PBEsol": -0.254, "LDA": -0.277, "one-shot HSE06": -0.366}, {"member": "1 Ge for Zr", "note": "Its record lists doubts.", "r²SCAN+rVV10": -0.471, "r²SCAN": -0.538, "PBEsol": -0.56, "LDA": -0.495, "one-shot HSE06": -0.709}, {"member": "1 Hf for Zr", "note": "Its record lists doubts.", "r²SCAN+rVV10": 0.094, "r²SCAN": 0.076, "PBEsol": 0.085, "LDA": 0.102, "one-shot HSE06": 0.063}, {"member": "1 Si for Zr", "note": "Its record lists doubts.", "r²SCAN+rVV10": -0.764, "r²SCAN": -0.671, "PBEsol": -0.702, "LDA": -0.86, "one-shot HSE06": -0.639}, {"member": "1 Sn for Zr", "note": "Its record lists doubts.", "r²SCAN+rVV10": 0.212, "PBEsol": 0.175, "LDA": 0.179, "one-shot HSE06": 0.282}, {"member": "1 Ti for Zr", "note": "Its record lists doubts.", "r²SCAN+rVV10": -0.582, "r²SCAN": -0.59, "PBEsol": -0.583, "LDA": -0.56, "one-shot HSE06": -0.592}, {"member": "1 Nb for Zr and 1 N for O", "note": "Its record lists doubts.", "r²SCAN+rVV10": -0.18, "r²SCAN": -0.208, "PBEsol": -0.126, "LDA": -0.081, "one-shot HSE06": -0.199}, {"member": "1 Ta for Zr and 1 N for O", "note": "Its record lists doubts.", "r²SCAN+rVV10": -0.099, "r²SCAN": -0.138, "PBEsol": -0.064, "LDA": -0.026, "one-shot HSE06": -0.122}]}, {"quantity": "the solution energy in the middle, against the dopants' and the host's own compounds and free HF and H2O at 0 K, in eV for each atom of the first-named dopant", "methods_and_checks": ["Single points, in VASP unless another code is named, on r²SCAN+rVV10 structures that the learned potential PET-MAD searched, at 0 K with static nuclei. One-shot HSE06 is HSE06's energy and levels on r²SCAN+rVV10's orbitals, without self-consistency. Each member is in the lowest form that was found to keep its phase and its dopants' depth, and their sites in those needn't be alike. r²SCAN+rVV10's segregation energies, against 4 estimated from annealed surfaces (Y in ZrO2 and Al2O3, Ca in MgO and Mg in Al2O3): 143% off on average (our mark is 50%), and 3 are too large in size; 4 of 4 have the right sign. This missed our marks. Their trends across dopants, and the solution energies, are unchecked. A search with twice the effort, from another seed, found a lower form, by over 0.05 eV a cell, in 3 of 35 of the dopants' depths that keep their phase."], "members": [{"member": "1 Al for Zr and 1 F for O", "note": "Its record lists doubts.", "r²SCAN+rVV10": 0.219, "r²SCAN": 0.185, "PBEsol": 0.284, "LDA": 0.292, "one-shot HSE06": 0.313}, {"member": "1 La for Zr and 1 F for O", "note": "Its record lists doubts.", "r²SCAN+rVV10": -0.786, "r²SCAN": -0.689, "PBEsol": -0.635, "LDA": -0.95, "one-shot HSE06": -0.594}], "agreement": {"margin": 0.03, "all methods": {"on_each_member's_sign": {"agree": 2, "disagree": 0}, "on_each_pair's_order": {"agree": 1, "disagree": 0}}, "r²SCAN against r²SCAN+rVV10": {"on_each_member's_sign": {"agree": 2, "disagree": 0}, "on_each_pair's_order": {"agree": 1, "disagree": 0}, "mean_difference": 0.0315, "mean_absolute_difference_as_percent_of_the_mean_size": 13.0, "mean_absolute_difference_in_changes_between_members_as_percent_of_their_mean_size": 13.0}, "PBEsol against r²SCAN+rVV10": {"on_each_member's_sign": {"agree": 2, "disagree": 0}, "on_each_pair's_order": {"agree": 1, "disagree": 0}, "mean_difference": 0.108, "mean_absolute_difference_as_percent_of_the_mean_size": 21.5, "mean_absolute_difference_in_changes_between_members_as_percent_of_their_mean_size": 8.6}, "LDA against r²SCAN+rVV10": {"on_each_member's_sign": {"agree": 2, "disagree": 0}, "on_each_pair's_order": {"agree": 1, "disagree": 0}, "mean_difference": -0.0455, "mean_absolute_difference_as_percent_of_the_mean_size": 23.6, "mean_absolute_difference_in_changes_between_members_as_percent_of_their_mean_size": 23.6}, "one-shot HSE06 against r²SCAN+rVV10": {"on_each_member's_sign": {"agree": 2, "disagree": 0}, "on_each_pair's_order": {"agree": 1, "disagree": 0}, "mean_difference": 0.143, "mean_absolute_difference_as_percent_of_the_mean_size": 28.5, "mean_absolute_difference_in_changes_between_members_as_percent_of_their_mean_size": 9.8}}}, {"quantity": "the solution energy in the top layer, against the dopants' and the host's own compounds and free HF and H2O at 0 K, in eV for each atom of the first-named dopant", "methods_and_checks": ["Single points, in VASP unless another code is named, on r²SCAN+rVV10 structures that the learned potential PET-MAD searched, at 0 K with static nuclei. One-shot HSE06 is HSE06's energy and levels on r²SCAN+rVV10's orbitals, without self-consistency. Each member is in the lowest form that was found to keep its phase and its dopants' depth, and their sites in those needn't be alike. r²SCAN+rVV10's segregation energies, against 4 estimated from annealed surfaces (Y in ZrO2 and Al2O3, Ca in MgO and Mg in Al2O3): 143% off on average (our mark is 50%), and 3 are too large in size; 4 of 4 have the right sign. This missed our marks. Their trends across dopants, and the solution energies, are unchecked. A search with twice the effort, from another seed, found a lower form, by over 0.05 eV a cell, in 3 of 35 of the dopants' depths that keep their phase."], "members": [{"member": "1 Al for Zr and 1 F for O", "note": "Its record lists doubts.", "r²SCAN+rVV10": -1.557, "r²SCAN": -1.564, "PBEsol": -1.317, "LDA": -1.416, "one-shot HSE06": -1.511}, {"member": "1 La for Zr and 1 F for O", "note": "Its record lists doubts.", "r²SCAN+rVV10": -2.627, "r²SCAN": -2.57, "PBEsol": -2.295, "LDA": -2.54, "one-shot HSE06": -2.499}], "agreement": {"margin": 0.03, "all methods": {"on_each_member's_sign": {"agree": 2, "disagree": 0}, "on_each_pair's_order": {"agree": 1, "disagree": 0}}, "r²SCAN against r²SCAN+rVV10": {"on_each_member's_sign": {"agree": 2, "disagree": 0}, "on_each_pair's_order": {"agree": 1, "disagree": 0}, "mean_difference": 0.025, "mean_absolute_difference_as_percent_of_the_mean_size": 1.5, "mean_absolute_difference_in_changes_between_members_as_percent_of_their_mean_size": 6.0}, "PBEsol against r²SCAN+rVV10": {"on_each_member's_sign": {"agree": 2, "disagree": 0}, "on_each_pair's_order": {"agree": 1, "disagree": 0}, "mean_difference": 0.286, "mean_absolute_difference_as_percent_of_the_mean_size": 13.7, "mean_absolute_difference_in_changes_between_members_as_percent_of_their_mean_size": 8.6}, "LDA against r²SCAN+rVV10": {"on_each_member's_sign": {"agree": 2, "disagree": 0}, "on_each_pair's_order": {"agree": 1, "disagree": 0}, "mean_difference": 0.114, "mean_absolute_difference_as_percent_of_the_mean_size": 5.4, "mean_absolute_difference_in_changes_between_members_as_percent_of_their_mean_size": 5.0}, "one-shot HSE06 against r²SCAN+rVV10": {"on_each_member's_sign": {"agree": 2, "disagree": 0}, "on_each_pair's_order": {"agree": 1, "disagree": 0}, "mean_difference": 0.087, "mean_absolute_difference_as_percent_of_the_mean_size": 4.2, "mean_absolute_difference_in_changes_between_members_as_percent_of_their_mean_size": 7.7}}}, {"quantity": "the solution energy in the middle, against the dopants' and the host's own compounds and free H2O at 0 K, in eV for each atom of the first-named dopant", "methods_and_checks": ["Single points, in VASP unless another code is named, on r²SCAN+rVV10 structures that the learned potential PET-MAD searched, at 0 K with static nuclei. One-shot HSE06 is HSE06's energy and levels on r²SCAN+rVV10's orbitals, without self-consistency. Each member is in the lowest form that was found to keep its phase and its dopants' depth, and their sites in those needn't be alike. r²SCAN+rVV10's segregation energies, against 4 estimated from annealed surfaces (Y in ZrO2 and Al2O3, Ca in MgO and Mg in Al2O3): 143% off on average (our mark is 50%), and 3 are too large in size; 4 of 4 have the right sign. This missed our marks. Their trends across dopants, and the solution energies, are unchecked. A search with twice the effort, from another seed, found a lower form, by over 0.05 eV a cell, in 3 of 35 of the dopants' depths that keep their phase."], "members": [{"member": "1 Al for Zr and 1 interstitial H", "note": "Its record lists doubts.", "r²SCAN+rVV10": 0.766, "r²SCAN": 0.802, "PBEsol": 0.762, "LDA": 0.705, "one-shot HSE06": 0.964}, {"member": "1 La for Zr and 1 interstitial H", "note": "Its record lists doubts.", "r²SCAN+rVV10": 0.159, "r²SCAN": 0.293, "PBEsol": 0.166, "LDA": -0.174, "one-shot HSE06": 0.364}, {"member": "1 Y for Zr and 1 interstitial H", "note": "Its record lists doubts.", "r²SCAN+rVV10": -0.143, "r²SCAN": 0.02, "PBEsol": -0.022, "LDA": -0.36, "one-shot HSE06": 0.183}], "agreement": {"margin": 0.03, "all methods": {"on_each_member's_sign": {"agree": 1, "disagree": 2}, "on_each_pair's_order": {"agree": 3, "disagree": 0}}, "r²SCAN against r²SCAN+rVV10": {"on_each_member's_sign": {"agree": 2, "disagree": 0, "too_close_to_tell": 1}, "on_each_pair's_order": {"agree": 3, "disagree": 0}, "mean_difference": 0.111, "mean_absolute_difference_as_percent_of_the_mean_size": 31.2, "mean_absolute_difference_in_changes_between_members_as_percent_of_their_mean_size": 14.0}, "PBEsol against r²SCAN+rVV10": {"on_each_member's_sign": {"agree": 2, "disagree": 0, "too_close_to_tell": 1}, "on_each_pair's_order": {"agree": 3, "disagree": 0}, "mean_difference": 0.0413, "mean_absolute_difference_as_percent_of_the_mean_size": 12.4, "mean_absolute_difference_in_changes_between_members_as_percent_of_their_mean_size": 13.8}, "LDA against r²SCAN+rVV10": {"on_each_member's_sign": {"agree": 2, "disagree": 1}, "on_each_pair's_order": {"agree": 3, "disagree": 0}, "mean_difference": -0.204, "mean_absolute_difference_as_percent_of_the_mean_size": 57.2, "mean_absolute_difference_in_changes_between_members_as_percent_of_their_mean_size": 29.9}, "one-shot HSE06 against r²SCAN+rVV10": {"on_each_member's_sign": {"agree": 2, "disagree": 1}, "on_each_pair's_order": {"agree": 3, "disagree": 0}, "mean_difference": 0.243, "mean_absolute_difference_as_percent_of_the_mean_size": 68.3, "mean_absolute_difference_in_changes_between_members_as_percent_of_their_mean_size": 14.1}}}, {"quantity": "the solution energy in the top layer, against the dopants' and the host's own compounds and free H2O at 0 K, in eV for each atom of the first-named dopant", "methods_and_checks": ["Single points, in VASP unless another code is named, on r²SCAN+rVV10 structures that the learned potential PET-MAD searched, at 0 K with static nuclei. One-shot HSE06 is HSE06's energy and levels on r²SCAN+rVV10's orbitals, without self-consistency. Each member is in the lowest form that was found to keep its phase and its dopants' depth, and their sites in those needn't be alike. r²SCAN+rVV10's segregation energies, against 4 estimated from annealed surfaces (Y in ZrO2 and Al2O3, Ca in MgO and Mg in Al2O3): 143% off on average (our mark is 50%), and 3 are too large in size; 4 of 4 have the right sign. This missed our marks. Their trends across dopants, and the solution energies, are unchecked. A search with twice the effort, from another seed, found a lower form, by over 0.05 eV a cell, in 3 of 35 of the dopants' depths that keep their phase."], "members": [{"member": "1 Al for Zr and 1 interstitial H", "note": "Its record lists doubts.", "r²SCAN": -1.124, "PBEsol": -0.933, "LDA": -1.085, "one-shot HSE06": -1.092}, {"member": "1 La for Zr and 1 interstitial H", "note": "Its record lists doubts.", "r²SCAN+rVV10": -2.139, "r²SCAN": -2.038, "PBEsol": -1.864, "LDA": -2.198, "one-shot HSE06": -1.957}, {"member": "1 Y for Zr and 1 interstitial H", "note": "Its record lists doubts.", "r²SCAN+rVV10": -1.513, "r²SCAN": -1.392, "PBEsol": -1.324, "LDA": -1.618, "one-shot HSE06": -1.331}]}]}